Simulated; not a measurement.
{"formula": "CaZn2As2", "space_group": "P-3m1", "property": "phonon spectrum", "method": {"name": "harmonic phonons by finite displacements in r²SCAN", "program": "The DFT code for the forces and phonopy 4.13 for the interpolation, with our own scripts for the force constants and sums", "known_error": "In our tests of r²SCAN on insulators without moments, the highest optical frequency at Γ, without any longitudinal shift, was typically 1.3% from the measured one (91 crystals) and the entropy at 298 K 1.2% (62), with nine in ten within about 6 and 4%, but one soft polar mode was 30% too low."}, "notes": ["The force constants are from frozen waves at 8 distinct wavevectors, on a superlattice that is at least 13 Å across.", "The LO–TO splitting is from Born charges and ε∞ found by perturbation theory with r²SCAN.", "The optical frequencies at Γ are without the shift of the longitudinal modes.", "The sums over the modes are given whether or not the crystal survives to each temperature, and leave out anharmonicity and thermal expansion.", "An instability between the calculated wavevectors could be missed, as could a weak one to a uniform strain.", "The Debye temperature is that of a Debye spectrum with the same mean frequency, and can lie far from the usual one, which rests on the sound waves.", "The dispersion's lines are in the reciprocal axes of the conventional cell, and run from Γ up to the wave that doubles the primitive cell. A point with * is interpolated, which is least sure for the lowest branches, and can make a real mode imaginary. At ζ = 0 the longitudinal modes have their shift for that direction."], "values": {"has_imaginary_modes": false, "highest_frequency_cm-1": 254, "optical_frequencies_at_gamma_cm-1": [71, 71, 124, 146, 146, 163, 189, 196, 196, 201, 201, 217], "highest_longitudinal_frequency_at_gamma_cm-1": 249, "frequencies_at_zone_boundary_cm-1": {"A": [43, 43, 60, 60, 87, 124, 148, 148, 148, 191, 191, 205, 205, 214, 254], "L": [65, 67, 94, 104, 113, 138, 141, 143, 185, 186, 200, 201, 202, 209, 224], "M": [73, 84, 87, 95, 119, 128, 141, 149, 187, 191, 196, 204, 209, 209, 219]}, "dispersion_cm-1": {"(ζ, 0, 0)": {"ζ = 0": [0, 0, 0, 71, 71, 124, 146, 147, 163, 189, 196, 201, 201, 217, 246], "ζ = 1/8*": [29, 34, 59, 76, 85, 122, 144, 145, 162, 191, 194, 201, 203, 210, 244], "ζ = 1/4": [57, 58, 85, 99, 102, 120, 144, 146, 162, 186, 194, 196, 205, 213, 240], "ζ = 3/8*": [68, 79, 86, 102, 109, 124, 148, 154, 169, 188, 192, 200, 207, 213, 230], "ζ = 1/2": [73, 84, 87, 95, 119, 128, 141, 149, 187, 191, 196, 204, 209, 209, 219]}, "(ζ, ζ, 0)": {"ζ = 0": [0, 0, 0, 71, 71, 124, 146, 147, 163, 189, 196, 201, 201, 217, 246], "ζ = 1/6*": [62, 74, 95, 99, 102, 118, 141, 150, 165, 182, 194, 201, 203, 214, 235], "ζ = 1/4": [81, 85, 98, 111, 114, 117, 141, 162, 174, 186, 194, 201, 202, 212, 223], "ζ = 1/3*": [84, 91, 91, 116, 117, 117, 146, 176, 176, 188, 188, 199, 199, 213, 219], "ζ = 1/2": [73, 84, 87, 95, 119, 128, 141, 149, 187, 191, 196, 204, 209, 209, 219]}, "(0, 0, ζ)": {"ζ = 0": [0, 0, 0, 71, 71, 124, 146, 146, 189, 196, 196, 201, 201, 205, 249], "ζ = 1/8*": [14, 14, 28, 70, 70, 124, 146, 146, 182, 195, 195, 202, 202, 208, 250], "ζ = 1/4*": [27, 27, 55, 67, 67, 124, 147, 147, 169, 193, 193, 203, 203, 211, 252], "ζ = 3/8*": [38, 38, 62, 62, 77, 124, 147, 147, 155, 192, 192, 205, 205, 213, 254], "ζ = 1/2": [43, 43, 60, 60, 87, 124, 148, 148, 148, 191, 191, 205, 205, 214, 254]}}, "density_of_states": {"bin_width_cm-1": 20, "percent_of_modes": [0, 1, 2, 10, 12, 12, 4, 12, 8, 16, 18, 5, 1]}, "mean_frequency_cm-1": 150, "mean_frequency_by_element_cm-1": {"Ca": 165, "Zn": 131, "As": 161}, "debye_temperature_of_the_mean_frequency_K": 288, "widest_gap_cm-1": 0, "zero_point_energy_meV_per_atom": 27.9, "vibrational_free_energy_meV_per_atom": {"50 K": 27, "100 K": 23, "200 K": 3, "298 K": -29, "600 K": -170, "1000 K": -416}, "vibrational_entropy_J_per_K_mol_atoms": {"50 K": 3.7, "100 K": 12.3, "200 K": 26.3, "298 K": 35.5, "600 K": 52.5, "1000 K": 65.2}, "isochoric_heat_capacity_J_per_K_mol_atoms": {"50 K": 7.9, "100 K": 17.0, "200 K": 22.4, "298 K": 23.8, "600 K": 24.6, "1000 K": 24.8}, "isochoric_specific_heat_at_298_K_J_per_g_K": 0.371, "mean_on_site_force_constant_N_per_m": {"Ca": 68, "Zn": 76, "As": 128}, "rms_displacement_along_one_axis_at_298_K_Å": {"Ca": 0.099, "Zn": 0.105, "As": 0.086}, "rms_displacement_along_one_axis_at_0_K_Å": {"Ca": 0.053, "Zn": 0.048, "As": 0.041}, "rms_displacement_by_axis_at_298_K_Å": {"Ca": {"c": 0.1, "perpendicular to c": 0.098}, "Zn": {"c": 0.11, "perpendicular to c": 0.102}, "As": {"c": 0.089, "perpendicular to c": 0.084}}}, "structure": {"cell": {"a": 4.146, "c": 6.99}, "sites": [["Ca", "1a", 0, 0, 0], ["Zn", "2d", "1/3", "2/3", 0.3691], ["As", "2d", "1/3", "2/3", 0.7404]], "relaxed_in": "r²SCAN", "starting_structure": "a measured one from the Crystallography Open Database"}, "ground_state": {"method": "r²SCAN", "program": "dft", "energy_above_hull_meV_per_atom": 0, "magnetic_order": "none"}, "notes_on_the_results": {"notes": ["The zone's boundary is listed only where a wave doubles the cell. The softest mode there has 49% of its kinetic energy on As, 38% on Zn and 14% on Ca, and moves the atoms mostly perpendicular to c.", "The spectrum has no gap wider than 6 cm⁻¹.", "The remaining notes are on the crystal's structure and ground state.", "At its size, the gap in r²SCAN is typically 20 to 40% too narrow, by our tests, and can be under half the real one."]}, "run_times": {"this_property": ["r²SCAN single point, 7 runs (5 atoms, 576 k-points): 11 to 41 s each on 4 vCPUs (AMD EPYC), summing to 3.5 min.", "r²SCAN single point, 34 runs: from 15 s (10 atoms, 288 k-points) to 86 s (20 atoms, 144 k-points) on 16 vCPUs (AMD EPYC), summing to 20 min.", "r²SCAN DFPT permittivity and Born charges with their ground state (5 atoms, 243 k-points, 1,125-point k-mesh for the density and further k-points of its own for the field's response): 92 s on 4 vCPUs (AMD EPYC).", "phonopy, phonon spectrum and thermal properties from given force constants (5 atoms): 2 s on 4 vCPUs (Intel Xeon).", "phonopy, phonon density of states from given force constants (5 atoms): 2 s on 4 vCPUs (Intel Xeon).", "phonopy, phonon dispersion from given force constants (5 atoms): 2 s on 4 vCPUs (Intel Xeon).", "Together these used 5.5 vCPU-hours."]}}